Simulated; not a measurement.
{"property": "adsorption energy", "adsorbate": "H2S", "adsorbate_name": "hydrogen sulfide", "adsorbate_formula": "H2S", "surface": "bare anatase TiO₂(001)", "series": ["Adsorption of the hydrides of Si, P, S and Cl on bare anatase TiO₂(001), changing the element", "Adsorption of H2S on bare TiO₂ and SrTiO₃, changing the form and face", "Adsorption of H2S on anatase TiO₂(001), changing how the surface is ended"], "definition": "The energy of the slab with one adsorbate, less those of the relaxed clean slab and the free adsorbate, so that a negative one means binding. It has no zero-point, thermal or spin–orbit term.", "method": "Plane-wave PAW DFT, with a dipole correction and Gaussian smearing of 0.01 eV, extrapolated to none. r²SCAN+rVV10 relaxed the slabs at a cutoff of 570 eV with a shifted 2×2 mesh. rev-vdW-DF2, RPBE-D3, HSE06-D3 and ωB97M-V are self-consistent single points on those structures, at 510 eV (570 for ωB97M-V). D3 is the dftd3 library's, with zero damping for RPBE and Becke–Johnson damping for HSE06. The free adsorbate is in a box, at Γ. The DFT code's cutoffs are the middle of a smooth edge, and its single points have its search for lower electronic states. The slab's runs have no spin, and that with the adsorbate was tested for a magnetic state.", "slab": "The slab was cut from the bulk crystal, with 4 trilayers, of which the lowest 2 are held. Its back is bare and relaxed. Its cell has 72 O and 36 Ti, and one adsorbate on one side, which is 0.78 per nm².", "search": "The learned potential PET-MAD with D3 proposed poses from 80 starts and 24 further moves, and a second search proposed other sites for a product. DFT took a few steps in 12 trials, and went on to relax 4. The search was for the whole molecule, and didn't look for its reactions, whose products may lie much lower. Starts were put in contact, so a barrier may lie between the gas and a structure here.", "known_errors": "Against 25 measured energies of small molecules on bare MgO, TiO₂ and ZnO, r²SCAN+rVV10 passed our check. It missed them by 0.12 eV on average (20% of their mean), always binding too strongly, and changes between like cases by 0.08 eV (23%). The other methods' errors in the energies were 9% in rev-vdW-DF2, 17% in RPBE-D3, 24% in HSE06-D3 and 19% in ωB97M-V. None of those adsorbates had S, so this case counts as unchecked. In 76 adsorptions of molecules on silicon and, less often, its oxide and nitride, mostly weak ones, the mean differences from our values corrected to CCSD(T) were 8% (0.05 eV) for r²SCAN+rVV10, 10% for rev-vdW-DF2, 12% for ωB97M-V, 15% for RPBE-D3 and 17% for HSE06-D3. In 70 random cases, two searches that were at least as thorough as this one differed by over 0.05 eV in five (by up to 1.2 eV, or about 50%), and in a sixth only one of them found a minimum with the molecule whole. So a lower structure is missed in a few per cent or more. In 25 cases, 1.3 to 2 times the area moved the energy by 0.02 eV on average (1%), and 0.19 at most. In 27 cases on nine crystalline faces, a slab half as thick again moved it by 0.01 eV on average (1%) and 0.08 at most, but on rutile TiO₂(110) the thickness moved it by up to 0.3 eV (12%).", "notes": ["This slab is the plain cut, which leaves out any reconstruction of the real clean face. An adsorbate can open its strained Ti–O–Ti bridges.", "The energies here count from a higher, metastable form."], "adsorption_energy_eV": {"r²SCAN+rVV10": -0.85, "rev-vdW-DF2": -0.76, "RPBE-D3": -0.77, "HSE06-D3": -1.04, "ωB97M-V": -0.86}, "agreement": "The 5 functionals agree on the sign. They span 0.28 eV, or 33% of r²SCAN+rVV10's value.", "lower_product_from_another_start": {"about": "So in r²SCAN+rVV10 the whole adsorbate is at best metastable. The barrier to this wasn't calculated and may be high, and other products may lie lower.", "binding": "It is split into SH (bonded to the surface's Ti) and H (bonded to the surface's O). Within the adsorbate 1 S–H bond opened. Within the slab 1 Ti–O bond opened.", "energy_from_the_same_zero_eV": {"r²SCAN+rVV10": -1.67, "rev-vdW-DF2": -1.46, "RPBE-D3": -1.41, "HSE06-D3": -1.91, "ωB97M-V": -1.57}}, "in_r²SCAN+rVV10": {"geometry": {"about": "A bond here is a distance within 0.4 Å of the sum of two covalent radii, or 0.3 Å with H.", "binding": "Its S is bonded to 1 Ti of the surface. Within the slab 1 Ti–O bond opened.", "bonds_to_the_surface": {"adsorbate S (which had bonds to 2 H) to surface Ti (which had bonds to 5 O)": {"ang": [2.61], "bond_index_ICOBI": [0.43]}}, "height_of_its_lowest_S_over_the_outermost_O_ang": 1.77, "its_most_changed_bonds_free_and_adsorbed_ang": {"S–H": [[1.341, 1.351], [1.341, 1.343]]}, "angles_free_and_adsorbed_deg": {"at its bonded S": [[91.9], [95.3]]}, "largest_move_in_the_slab_but_for_H_ang": {"O": 1.26}, "shortest_distance_to_its_periodic_images_ang": 9.47}, "parts_of_the_energy_eV": {"straining_the_slab": 0.41, "straining_the_adsorbate": 0.01, "joining_the_two_in_those_shapes": -1.27}, "rVV10's_term_within_the_whole_eV": -0.11, "bader_charges_e": {"net_on_the_adsorbate's_atoms": 0.12, "at_its_closest_bonds_before_and_after": {"adsorbate S (which had bonds to 2 H)": [0.06, 0.03], "surface Ti (which had bonds to 5 O)": [2.29, 2.25]}}, "dipole_of_the_free_adsorbate_debye": 1.01, "shift_of_the_vacuum_level_on_adsorption_eV": -0.02, "vibrations": {"about": "Harmonic and unscaled. The slab is fixed but for atoms bonded to the adsorbate (unless 6.5 or more times as heavy as their partner), so some modes are partly the slab's. The zero-point change is with all of it fixed. The adsorbed list has only modes with over 12% of their kinetic energy on the adsorbate. Modes against the surface are rough, and those under 100 cm⁻¹ aren't listed.", "free_per_cm": [2717, 2702, 1202], "adsorbed_per_cm": [2685, 2632, 1150, 615, 478, 458, 330, 251, 172], "change_of_zero_point_energy_on_adsorption_eV": 0.09}, "structure": {"about": "In Å, from the slab's nearest atom, with z along the outward normal.", "cell_ang": [[11.325, 0.0, 0.0], [0.0, 11.325, 0.0], [0.0, 0.0, 25.0]], "adsorbate": ["S 0.24 -2.44 1.11", "H 1.00 -3.50 1.48", "H 1.27 -1.62 0.89"], "nearest_atoms_of_the_slab": ["O 0.00 0.00 0.00", "Ti 0.02 -3.37 -1.32", "O 0.02 -4.99 -0.70", "O 1.84 -2.88 -1.67", "O 3.74 -0.99 -0.78", "O -1.78 -2.87 -1.64", "Ti 3.79 -3.06 -1.33", "Ti 0.01 1.15 -1.18", "O 3.76 -4.70 -0.75", "O 1.93 1.01 -1.72"]}}, "orbital_levels_from_the_vacuum_eV": {"about": "A thin slab's edges differ from a thick crystal's, and may be those of either face. An empty level within 1.2 eV of the vacuum is left out.", "r²SCAN+rVV10": {"clean_slab_over_the_whole_zone": {"highest_filled": -6.82, "lowest_empty": -4.43}, "free_adsorbate": {"highest_filled": -6.54}, "clean_slab_on_the_mesh": {"highest_filled": -6.86, "lowest_empty": -4.22}, "with_the_adsorbate_on_the_mesh": {"highest_filled": -6.85, "lowest_empty": -4.2, "shares_of_those_on_the_adsorbate": [0.0, 0.0]}}, "HSE06": {"clean_slab_over_the_whole_zone": {"highest_filled": -7.5, "lowest_empty": -3.97}, "free_adsorbate": {"highest_filled": -7.17}, "clean_slab_on_the_mesh": {"highest_filled": -7.55, "lowest_empty": -3.75}, "with_the_adsorbate_on_the_mesh": {"highest_filled": -7.55, "lowest_empty": -3.75, "shares_of_those_on_the_adsorbate": [0.0, 0.0]}}}, "runs_below": "They are those on the slab with its adsorbate, and any that ran out of memory. The references' had like inputs, and are left out with their warnings. The first steps were stopped after six on purpose, which the DFT code can call a failure.", "run_times": ["search for poses with the learned potential PET-MAD-S 1.6.0 and D3 (111 atoms): 1,038 s on 16 vCPUs (Intel Xeon).", "r²SCAN+rVV10 first steps from several poses in the DFT code, 4 runs (111 atoms): 269 to 621 s each on 8 vCPUs (AMD EPYC).", "r²SCAN+rVV10 relaxation, 4 runs (111 atoms): 169 to 409 s each on 8 vCPUs (AMD EPYC, Intel Xeon).", "relaxations with a learned potential, and not DFT (111 atoms): 35 s on one shared H100.", "r²SCAN+rVV10 forces at displaced structures, for vibrations, in the DFT code (111 atoms): 1,799 s on 8 vCPUs (AMD EPYC).", "r²SCAN+rVV10 single point, 2 runs (111 atoms): 279 to 450 s each on 16 vCPUs (AMD EPYC).", "rev-vdW-DF2 and RPBE single points, 2 runs (111 atoms): 122 to 155 s each on 8 vCPUs (AMD EPYC).", "HSE06 single point, 2 runs (111 atoms): 23 to 25 s each on one H200.", "ωB97M-V single point, 2 runs (111 atoms): 70 to 75 s each on one H200."]}